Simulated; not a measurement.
{"formula": "SrIrIn6", "space_group": "P4/mmm", "property": "plasma frequency and Fermi velocity", "method": {"name": "r²SCAN", "program": "The DFT code and BoltzTraP2 26.3.1", "known_error": "In our tests on 28 metals, its plasma frequencies missed the measured ones by 13% in the median and were mostly too high, most of all in the magnets Fe and FeSn, at 1.7 and 2.6 times the measured."}, "notes": ["BoltzTraP2 interpolated the bands from 660 irreducible k-points. The sums over the Fermi surface are at 300 K, without spin–orbit coupling. The plasma frequency is Drude's, unscreened. All electrons are taken to have one mean free path λ, which isn't calculated. Correlations that make electrons heavier are left out."], "structure": {"cell": {"a": 4.628, "c": 9.574}, "sites": [["Sr", "1a", 0, 0, 0], ["Ir", "1b", 0, 0, 0.5], ["In", "2h", 0.5, 0.5, 0.1455], ["In", "4i", 0, 0.5, 0.3415]], "relaxed_in": "r²SCAN", "starting_structure": "a calculated one from the Alexandria database"}, "values": {"plasma_frequency_eV": 4.93, "rms_fermi_velocity_1e5_m_per_s": 8.6, "resistivity_times_mean_free_path_1e-16_ohm_m2": 18.0, "lowest_plasma_frequency_eV": 4.41, "highest_plasma_frequency_eV": 5.17, "resistivity_times_mean_free_path_along_best_axis_1e-16_ohm_m2": 15.9, "resistivity_times_mean_free_path_along_worst_axis_1e-16_ohm_m2": 24.1}, "ground_state": {"method": "r²SCAN", "program": "dft", "energy_above_hull_meV_per_atom": 23, "magnetic_order": "none"}, "notes_on_the_results": {"notes": ["The plasma frequency is 5.17 eV in the ab plane and 4.41 along c, with a root mean square of 4.93. On their own k-mesh, these sums have 0.32 states per eV and atom at the Fermi level.", "The resistivity times λ is 15.9 × 10⁻¹⁶ Ω m² in the ab plane and 24.1 along c, with a harmonic mean of 18.0.", "The remaining notes are on the crystal's structure and ground state.", "The crystal lies 23 meV per atom above another structure of this formula, one from OQMD in space group Pmma."]}, "run_times": {"this_property": ["r²SCAN single point with band energies, 2 runs (8 atoms, 216 k-points): 10 s (bands at 50 k-points) and 27 s (bands at 108 k-points) on 4 vCPUs.", "r²SCAN single point with band energies, 5 runs (8 atoms, 216 k-points): from 10 s (bands at 252 k-points) to 36 s (bands at 320 k-points) on 16 vCPUs, summing to 1.8 min.", "BoltzTraP2, band interpolation and Boltzmann transport, 4 runs (8 atoms, 4 bands): from 7 s (50 irreducible k-points) to 8 s (660 irreducible k-points) on 4 vCPUs (Intel Xeon), summing to 30 s.", "Together these used 33 vCPU-minutes."]}}